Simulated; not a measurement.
{"formula": "TbNiGe2", "space_group": "Cmcm", "property": "Bader charges", "method": {"name": "r²SCAN, with Bader's analysis of the density", "program": "our DFT code", "known_error": "In our tests on ten compounds of lanthanides with 4f in the core, our DFT code's charge on the lanthanide was 0.03 to 0.08 e higher than VASP's, and no other element's differed by more."}, "notes": ["Sites are numbered by element in the order of the structure's list, and are given only where an element's atoms differ by 0.05 e or more.", "A Bader charge is not an oxidation state: in a salt it's usually smaller, and in an alloy it also counts how the atoms share the space.", "Our own script averages the atoms' charges, and gives any maximum of the density on a bond between two like atoms of a non-metal or metalloid to those atoms.", "Electrons between the atoms, as in an electride, count as an atom's unless the density has a maximum there.", "The remaining notes are on the crystal's structure and ground state.", "Tb is calculated as trivalent, with its 4f electrons held in the core, so their moment and levels are left out. Its PAW file is pslibrary's, regenerated with an added f projector that was set by agreement with VASP."], "caution": "The crystal's structure or ground state is in some doubt; see the notes after the results.", "structure": {"cell": {"a": 4.098, "b": 16.622, "c": 4.131}, "sites": [["Tb", "4c", 0, 0.1084, 0.25], ["Ni", "4c", 0, 0.3207, 0.25], ["Ge", "4c", 0, 0.4582, 0.25], ["Ge", "4c", 0, 0.7491, 0.25]], "relaxed_in": "r²SCAN", "starting_structure": "a measured one from the Crystallography Open Database"}, "values": {"mean_charges_e": {"Tb": 1.6, "Ni": -0.56, "Ge": -0.52}, "charges_of_unlike_sites_e": {"Ge1": -0.79, "Ge2": -0.24}, "mean_basin_volumes_Å3": {"Tb": 17.1, "Ni": 14.2, "Ge": 19.5}}, "ground_state": {"method": "r²SCAN", "program": "our DFT code", "energy_above_hull_meV_per_atom": 0, "magnetic_order_without_4f_moments": "none"}, "notes_on_the_results": {"notes": ["The remaining notes are on the crystal's structure and ground state.", "Learned potentials relaxed some other structures of this formula and put them higher, and DFT didn't calculate them, so one may still be lower."]}, "run_times": {"this_property": ["Our DFT code, r²SCAN single point with Bader charges (8 atoms, 576 k-points): 41 s on 4 vCPUs (AMD EPYC)."]}}